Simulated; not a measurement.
{"formula": "Cs3KOBr2", "space_group": "Immm", "property": "effective masses", "method": {"name": "r²SCAN+rVV10 without spin–orbit coupling or phonons, as the bare bands' conductivity masses, averaged over each edge's carriers at 300 K", "program": "The DFT code and BoltzTraP2 26.3.1"}, "notes": ["A carrier's mass is the harmonic mean over directions.", "The distance to the next band is the least at one k-point, among the states within 0.1 eV of the edge.", "Values are capped at 50 mₑ. A heavier mass is only rough, and the interpolation's noise can make it far too light."], "caution": "Some of these results are doubtful; see the notes after them.", "structure": {"cell": {"a": 5.222, "b": 5.658, "c": 18.097}, "sites": [["Cs", "2a", 0, 0, 0], ["Cs", "4j", 0.5, 0, 0.3453], ["K", "2c", 0.5, 0.5, 0], ["O", "2d", 0.5, 0, 0.5], ["Br", "4j", 0.5, 0, 0.1392]], "relaxed_in": "r²SCAN+rVV10", "starting_structure": "a calculated one from the Alexandria database"}, "values": {"electron_mass_mₑ": 0.41, "electron_masses_by_direction_mₑ": {"along a": 0.39, "along b": 0.39, "along c": 0.48}, "electron_density_of_states_mass_mₑ": 0.41, "effective_density_of_conduction_states_at_300_K_per_cm3": 6.5e+18, "conduction_bottom_at": "Γ", "distance_to_the_next_conduction_band_eV": 0.75, "hole_mass_mₑ": 1.0, "hole_masses_by_direction_mₑ": {"along b": 0.35, "along a": 20, "along c": "over 50"}, "hole_density_of_states_mass_mₑ": 4.3, "effective_density_of_valence_states_at_300_K_per_cm3": 2.3e+20, "valence_top_at": "Γ", "distance_to_the_next_valence_band_eV": 0.49}, "ground_state": {"method": "r²SCAN+rVV10", "program": "dft", "energy_above_hull_meV_per_atom": 40, "magnetic_order": "none"}, "notes_on_the_results": {"notes": ["Holes, whose edge lies at Γ: 0.35 mₑ along b, 20.2 along a and 910 along c, with a harmonic mean of 1.03. Their density-of-states mass, with all bands and valleys, is 4.33 mₑ. At the edge's own wavevector, the next band lies 0.58 eV lower. Among the states within 0.1 eV of the edge, that vertical distance falls to about 0.49 eV.", "The gap of these bands, 0.95 eV, is well under HSE06's with spin–orbit coupling, 1.83, so their edges may be other states than the real ones, or have other shapes.", "The remaining notes are on the crystal's structure and ground state.", "At its size, the gap in r²SCAN+rVV10 is typically 20 to 40% too narrow, by our tests, and can be under half the real one."], "on_the_method": {"known_error": "These bands' gap is far from HSE06's, which our tests don't cover, and a light band's mass can then be off by a factor of two or more."}}, "run_times": {"this_property": ["r²SCAN+rVV10 single point with band energies (7 atoms, 120 k-points, bands at 48 k-points): 17 s on 4 vCPUs (Intel Xeon).", "r²SCAN+rVV10 single point with band energies, 5 runs (7 atoms, 120 k-points): from 6 s (bands at 135 k-points) to 14 s (bands at 320 k-points) on 16 vCPUs (Intel Xeon), summing to 45 s.", "BoltzTraP2, band interpolation and Boltzmann transport (7 atoms, 2 bands, 654 irreducible k-points): 17 s on 4 vCPUs (Intel Xeon).", "Together these used 14 vCPU-minutes."]}}